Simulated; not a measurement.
{"formula": "FeAl2(PO4)3", "space_group": "P1", "property": "altermagnetism and spin splitting", "method": {"name": "r²SCAN+U (U = 2.5 eV on Fe)", "program": "dft", "known_error": "Its classing of a given order agreed with a second analysis for all 137 antiferromagnets in our tests, so it is as sure as the calculated order and structure."}, "notes": ["The remaining notes are on the crystal's structure and ground state.", "In our tests on oxides, the gap in r²SCAN with a U missed measured ones by 0.5 eV on average, and was about as often too wide as too narrow.", "r²SCAN+U can choose the wrong magnetic order, or give one to a crystal that really has none."], "values": {"is_altermagnet": false, "largest_spin_moment_within_a_sphere_μB": 3.86}, "structure": {"cell": {"a": 5.046, "b": 7.031, "c": 15.166, "alpha": 90.06, "beta": 89.86, "gamma": 90.09}, "sites": [["Fe", "1a", -0.0157, 0.0023, 0.0017], ["Fe", "1a", -0.0118, 1.001, 0.3374], ["Al", "1a", 0.0013, 0.9958, 0.6698], ["Al", "1a", 0.6008, 0.4977, 0.4687], ["Al", "1a", 0.6036, 0.4999, 0.7972], ["Al", "1a", 0.6049, 0.5019, 0.1324], ["P", "1a", 0.1031, 0.7458, 0.5079], ["P", "1a", 0.1057, 0.7471, 0.8332], ["P", "1a", 0.1074, 0.7475, 0.1702], ["P", "1a", 0.4846, 0.2583, 0.2995], ["P", "1a", 0.481, 0.2575, 0.9645], ["P", "1a", 0.5005, 0.2438, 0.632], ["O", "1a", 0.0372, 0.9238, 0.7791], ["O", "1a", 0.0387, 0.9282, 0.1186], ["O", "1a", 0.0387, 0.9237, 0.4537], ["O", "1a", 0.0656, 0.7957, 0.6053], ["O", "1a", 0.0681, 0.7942, 0.9311], ["O", "1a", 0.069, 0.7888, 0.2686], ["O", "1a", 0.1876, 0.2173, 0.3103], ["O", "1a", 0.1833, 0.2188, 0.975], ["O", "1a", 0.2125, 0.1844, 0.6462], ["O", "1a", 0.3902, 0.6867, 0.4919], ["O", "1a", 0.3941, 0.6918, 0.8166], ["O", "1a", 0.3958, 0.6934, 0.153], ["O", "1a", 0.5399, 0.3019, 0.5359], ["O", "1a", 0.5422, 0.3146, 0.2042], ["O", "1a", 0.5398, 0.3133, 0.8692], ["O", "1a", 0.5652, 0.4147, 0.6905], ["O", "1a", 0.5639, 0.4207, 0.025], ["O", "1a", 0.5654, 0.4226, 0.36], ["O", "1a", 0.6303, 0.0741, 0.9873], ["O", "1a", 0.6358, 0.0758, 0.3223], ["O", "1a", 0.6789, 0.075, 0.6538], ["O", "1a", 0.9231, 0.5794, 0.4829], ["O", "1a", 0.9282, 0.5794, 0.8081], ["O", "1a", 0.9299, 0.5814, 0.1425]], "relaxed_in": "r²SCAN+U (U = 2.5 eV on Fe)", "starting_structure": "a calculated one from the Materials Project"}, "ground_state": {"method": "r²SCAN+U", "program": "dft", "energy_above_hull_meV_per_atom": 15, "magnetic_order": "antiferromagnetic"}, "notes_on_the_results": {"notes": ["In the calculated order, spins are opposed in all of the Fe1–Fe1 pairs at 5.05 Å and in all of the Fe2–Fe2 pairs at 5.05 Å. An element's sites are numbered as they come in the structure. The real crystal's pattern can be another.", "It isn't an altermagnet, since a translation takes one spin's atoms to the other's, which makes the two spins' bands the same at every k-point. None of the orders that were searched is one."]}}